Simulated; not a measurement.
{"formula": "MgCdTe2", "space_group": "P3m1", "property": "point defect", "of": {"defect": "In on Cd's site"}, "method": {"name": "HSE06 supercell at one k-point, with the atoms held where r²SCAN+rVV10 left them after a search in PBEsol, and corrected for its size", "program": "VASP 6.6.1, with our DFT code for the band gap and the permittivities, and pydefect 0.10.1 for the correction", "known_error": "Twenty donors' levels were 0.13 eV from measured ones on average, but the eight deeper than 0.1 eV were 0.3 off and the worst 1.2."}, "notes": ["Charges from +1 to −1 were calculated, in a supercell of 48 atoms whose images lie 11.8 Å apart. There, at one mean-value k-point, away from Γ, VASP relaxed twelve defect structures with PBEsol, and then, with r²SCAN+rVV10, the best at each charge that the defect held. A relaxation stops, often at its first step in the second functional, once it is predicted to gain under 4 meV more in the first or 8 meV in the second, and that gain is counted. One that runs out of steps may have up to 50 meV left. The size correction (after Kumagai and Oba) uses a static permittivity of 8.5 to 8.7 by axis.", "The remaining notes are on the crystal's structure and ground state.", "The gap in r²SCAN+rVV10 is typically 20 to 30% too narrow, by our tests.", "With spin–orbit coupling a gap in r²SCAN+rVV10 is usually too narrow, so it needn't be nearer the real one than the gap without."], "caution": "Some of these results are doubtful; see the notes after them.", "values": {"host_band_gap_eV": 2.22, "stable_charges": null, "transition_levels": [{"charges": "+1/-1", "above_valence_band_eV": null, "below_conduction_band_eV": null}]}, "structure": {"cell": {"a": 4.584, "c": 7.483}, "sites": [["Mg", "1a", 0, 0, 0], ["Cd", "1b", "1/3", "2/3", 0.4951], ["Te", "1a", 0, 0, 0.6266], ["Te", "1b", "1/3", "2/3", 0.1175]], "relaxed_in": "r²SCAN+rVV10", "starting_structure": "a calculated one from the Alexandria database"}, "ground_state": {"method": "r²SCAN+rVV10", "program": "our DFT code", "energy_above_hull_meV_per_atom": 4, "magnetic_order": "none"}, "notes_on_the_results": {"notes": ["VASP then ran HSE06 on four of the defect's structures and on the perfect cell, with the atoms held. Those are the states that were stable in r²SCAN or might become so, and the hybrid hasn't tested any other charge. The valence-band top is the perfect cell's highest level, moved by r²SCAN's step from its k-point to the true top, and the gap of 2.2 eV is HSE06's by our DFT code. These values leave out spin–orbit coupling, which narrows the ground state's gap by 0.25 eV.", "As the Fermi level rises through the gap, the defect's charge seems to go from +1 to −1. (+1/−1) isn't settled: at a charge of 0, the study in r²SCAN, with self-interaction taken out, traps its electron, and the hybrid binds it less than that study does, and by under 0.6 eV if at all, on a structure from that study. Whatever that state's energy, the charges +1 and −1 cross 2.01 eV above the valence-band top and 0.21 eV below the conduction-band bottom, so the donor level is at least that deep. The charge of −1 may not be stable at all, since the state at a charge of 0 may lie lower.", "Counting from the valence-band top, the study from r²SCAN+rVV10's energies, in the same gap, has (+1/0) at 1.72 eV; (0/−1) unsettled at 2.12 eV. That study's energy at a charge of 0 isn't plain r²SCAN's, whose self-interaction tends to spread a carrier. The trapped electron's energy is taken from its orbital, as calculated in the same structure without that carrier. Not all of that study's levels are settled.", "At a charge of +1, it has 4 Te at 2.80 Å, where Cd had 4 Te at 2.82 Å. At a charge of −1, it has 4 Te at 3.02 to 3.68 Å and 2 Cd at 3.26 to 3.30 Å, where Cd had 4 Te at 2.82 Å (of which 1 Te is now 4.51 Å away), and lies 2.1 Å off the site.", "With self-interaction taken out, the study in r²SCAN traps an electron 0.51 eV from the conduction-band bottom, at a charge of 0. Methods can differ by half an eV or more on such a carrier, even on one structure.", "These further numbers aren't settled. A state at a charge of 0 isn't counted, since a carrier is bound less than in r²SCAN with its self-interaction taken out. If it is counted, then by HSE06's own states, at +1, 0 and −1, the metastable (+1/0) lies 0.20 eV below the conduction-band bottom.", "At a charge of −1 it has moved so far that it is really an interstitial beside a vacancy. Only the nearest neighbours are listed, so longer bonds may be left out.", "Another form of this crystal is 1 meV per atom lower, so this one may be unstable to a distortion that this supercell can't hold."]}, "run_times": {"this_property": ["Our DFT code, r²SCAN single point, 2 runs (4 atoms): 5 s (75 k-points) and 7 s (320 k-points) on 4 vCPUs (AMD EPYC).", "Our DFT code, r²SCAN single point with band energies, 3 runs (4 atoms): from 5 s (75 k-points, bands at 7 k-points) to 9 s (75 k-points, bands at 68 k-points) on 4 vCPUs (AMD EPYC), summing to 22 s.", "Our DFT code, HSE06 single point with band energies (4 atoms, 75 k-points, bands at 1 k-point): 17 s on 16 vCPUs (AMD EPYC).", "Our DFT code, r²SCAN DFPT Γ-point phonons, permittivity and Born charges with their ground state (4 atoms, 144 k-points, further k-points of its own for the field's response): 69 s on 4 vCPUs (AMD EPYC).", "pydefect, finite-size charge corrections, 18 runs: 2 to 3 s each on 4 vCPUs, summing to 38 s.", "Its runs, timed or not, include those on the perfect crystal, and the semilocal search for the defect's structures."]}}